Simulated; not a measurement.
{"formula": "Bi2InCrO6", "space_group": "P2_1/c", "property": "electronic permittivity and Born charges", "method": {"name": "HSE06 perturbation theory, with the ions held, on the structure from r²SCAN+U (U = 1 eV on Cr), in its magnetic order", "program": "dft", "known_error": "In our tests of HSE06 on 15 magnetic insulators, beside four in which it gave no value or didn't finish, the electronic permittivity was typically 6% from the measured one, and no crystal's mean error was much over 10%, except in two compounds of Eu, whose values were 20 and 51% too high."}, "notes": ["The indices and the reflectance, at normal incidence, hold well below the gap and above the vibrations, and the polarisability is by Clausius and Mossotti's relation. A single permittivity is a mean over directions, and the single index and the reflectance follow from the mean electronic permittivity. The principal indices are listed lowest first, and the birefringence is their spread.", "Tensors have x along a and y in the plane of a and b, and a Born tensor is that of the atom at its site's listed position, with a row for each direction of the field. An element's sites are numbered in the structure's order.", "The structure's stability wasn't tested in HSE06.", "The values leave out spin–orbit coupling.", "The remaining notes are on the crystal's structure and ground state.", "In our tests on oxides, the gap in r²SCAN with a U missed measured ones by 0.5 eV on average, and was about as often too wide as too narrow.", "With spin–orbit coupling a gap in r²SCAN+U is usually too narrow, so it needn't be nearer the real one than the gap without.", "r²SCAN+U can choose the wrong magnetic order, or give one to a crystal that really has none."], "caution": "The crystal's structure or ground state is in some doubt; see the notes after the results.", "structure": {"cell": {"a": 5.473, "b": 5.841, "c": 9.632, "beta": 124.46}, "sites": [["Bi", "4e", 0.2348, 0.0469, 0.7448], ["In", "2a", 0, 0, 0], ["Cr", "2d", 0.5, 0, 0.5], ["O", "4e", 0.1452, 0.1785, 0.4554], ["O", "4e", 0.2692, 0.7047, 0.4443], ["O", "4e", 0.3722, 0.0371, 0.2605]], "relaxed_in": "r²SCAN+U (U = 1 eV on Cr)", "starting_structure": "a calculated one from the Alexandria database"}, "values": {"electronic_permittivity": 5.92, "refractive_index": 2.43, "principal_refractive_indices": [2.41, 2.436, 2.454], "birefringence": 0.044, "reflectance_below_the_gap": 0.174, "electronic_polarisability_Å3_per_formula_unit": 18.8, "electronic_permittivity_tensor": [[6.02, 0, 0.01], [0, 5.81, 0], [0.01, 0, 5.94]], "born_charges_e": [{"site": "Bi", "mean": 4.88, "tensor": [[4.94, 0.64, 0.1], [0.09, 4.73, -0.08], [0.03, 0.03, 4.97]]}, {"site": "In", "mean": 3.7, "tensor": [[3.62, 0.01, 0.11], [0.23, 3.84, 0.26], [-0.22, 0.16, 3.63]]}, {"site": "Cr", "mean": 3.27, "tensor": [[3.37, 0.08, -0.3], [0.54, 3.3, -0.17], [0.28, 0.07, 3.13]]}, {"site": "O1", "mean": -2.82, "tensor": [[-2.82, -0.07, -0.01], [-0.06, -2.69, -0.14], [-0.01, -0.21, -2.94]]}, {"site": "O2", "mean": -2.83, "tensor": [[-2.45, 0.16, -0.23], [0.09, -3.27, -0.4], [-0.21, -0.55, -2.78]]}, {"site": "O3", "mean": -2.71, "tensor": [[-3.16, 0.72, 0.23], [0.81, -2.35, 0.13], [0.16, 0.11, -2.63]]}]}, "ground_state": {"method": "r²SCAN+U", "program": "dft", "energy_above_hull_meV_per_atom": 45, "magnetic_order": "ferromagnetic", "kind_of_order_is_decided_in_this_method": false}, "notes_on_the_results": {"notes": ["The remaining notes are on the crystal's structure and ground state.", "The magnetic order is undecided, since the lowest states are too close to rank with confidence.", "The gap depends on the order: in r²SCAN+U and on the same k-points, another state, with opposed spins and no net moment, has a gap that is 0.30 eV wider."]}, "run_times": {"this_property": ["HSE06 single point (20 atoms, 24 k-points, spin-polarised): 69 s on 16 vCPUs (Intel Xeon).", "HSE06 DFPT permittivity and Born charges with their ground state (20 atoms, 24 k-points, further k-points of its own for the field's response, spin-polarised): 4.1 min on 32 vCPUs (AMD EPYC).", "Together these used 2.5 vCPU-hours."]}}